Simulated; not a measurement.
{"formula": "Ca2ScSbO6", "space_group": "P2_1/c", "property": "phonon spectrum", "method": {"name": "harmonic phonons by finite displacements in r²SCAN", "program": "The DFT code for the forces and phonopy 4.13 for the interpolation, with our own scripts for the force constants and sums", "known_error": "In our tests of r²SCAN on insulators without moments, the highest optical frequency at Γ, without any longitudinal shift, was typically 1.3% from the measured one (91 crystals) and the entropy at 298 K 1.2% (62), with nine in ten within about 6 and 4%, but one soft polar mode was 30% too low."}, "notes": ["The force constants are from frozen waves at 8 distinct wavevectors, on a superlattice that is at least 10 Å across.", "The LO–TO splitting is from Born charges and ε∞ found by perturbation theory with r²SCAN.", "The optical frequencies at Γ are without the shift of the longitudinal modes.", "The sums over the modes are given whether or not the crystal survives to each temperature, and leave out anharmonicity and thermal expansion.", "An instability between the calculated wavevectors could be missed, as could a weak one to a uniform strain.", "The Debye temperature is that of a Debye spectrum with the same mean frequency, and can lie far from the usual one, which rests on the sound waves.", "The dispersion's lines are in the reciprocal axes of the conventional cell, and run from Γ up to the wave that doubles the primitive cell. A point with * is interpolated, which is least sure for the lowest branches, and can make a real mode imaginary. At ζ = 0 the longitudinal modes have their shift for that direction.", "Wavevectors q are in the reciprocal axes of the conventional cell.", "The values leave out spin–orbit coupling.", "The remaining notes are on the crystal's structure and ground state.", "The gap in r²SCAN is typically 20 to 30% too narrow, by our tests."], "structure": {"cell": {"a": 5.49, "b": 5.643, "c": 9.582, "beta": 124.96}, "sites": [["Ca", "4e", 0.2624, 0.05, 0.7497], ["Sc", "2a", 0, 0, 0], ["Sb", "2d", 0.5, 0, 0.5], ["O", "4e", 0.1615, 0.0329, 0.2574], ["O", "4e", 0.2583, 0.6974, 0.049], ["O", "4e", 0.3582, 0.211, 0.0519]], "relaxed_in": "r²SCAN", "starting_structure": "a calculated one from the Materials Project"}, "values": {"has_imaginary_modes": false, "highest_frequency_cm-1": 753, "optical_frequencies_at_gamma_cm-1": [115, 125, 154, 158, 165, 175, 176, 179, 180, 182, 182, 193, 205, 213, 222, 223, 242, 245, 249, 258, 270, 276, 279, 282, 300, 313, 314, 314, 317, 318, 327, 343, 364, 366, 380, 382, 389, 392, 437, 437, 442, 443, 444, 469, 512, 556, 559, 560, 600, 601, 611, 617, 619, 627, 711, 735, 750], "highest_longitudinal_frequency_at_gamma_cm-1": 752, "frequencies_at_zone_boundary_cm-1": {"q = (0, 0, 1/2)": [84, 84, 92, 92, 136, 136, 151, 151, 162, 162, 187, 187, 190, 190, 204, 204, 228, 228, 237, 237, 248, 248, 263, 263, 280, 280, 286, 286, 306, 306, 327, 327, 341, 341, 356, 356, 374, 374, 386, 386, 434, 434, 442, 442, 456, 456, 494, 494, 558, 558, 573, 573, 606, 606, 622, 622, 733, 733, 746, 746], "q = (1/2, 1/2, 1/2)": [105, 105, 107, 107, 150, 150, 156, 156, 161, 161, 165, 165, 180, 180, 198, 198, 206, 206, 242, 242, 249, 249, 255, 255, 257, 257, 289, 289, 315, 315, 320, 320, 343, 343, 367, 367, 376, 376, 401, 401, 426, 426, 443, 443, 471, 471, 514, 514, 561, 561, 601, 601, 610, 610, 616, 616, 714, 714, 734, 734], "q = (0, 1/2, 1/2)": [112, 112, 115, 115, 129, 129, 140, 140, 163, 163, 166, 166, 209, 209, 210, 210, 224, 224, 234, 234, 239, 239, 286, 286, 289, 289, 303, 303, 318, 318, 324, 324, 329, 329, 361, 361, 380, 380, 399, 399, 404, 404, 422, 422, 477, 477, 486, 486, 547, 547, 559, 559, 615, 615, 623, 623, 745, 745, 752, 752], "q = (1/2, 0, 1/2)": [113, 113, 115, 115, 140, 140, 145, 145, 154, 154, 161, 161, 200, 200, 208, 208, 216, 216, 224, 224, 242, 242, 266, 266, 272, 272, 305, 305, 323, 323, 325, 325, 333, 333, 365, 365, 380, 380, 392, 392, 399, 399, 425, 425, 486, 486, 505, 505, 548, 548, 572, 572, 607, 607, 618, 618, 740, 740, 745, 745], "q = (0, 1/2, 0)": [114, 114, 121, 121, 140, 140, 143, 143, 167, 167, 169, 169, 179, 179, 202, 202, 215, 215, 235, 235, 260, 260, 263, 263, 284, 284, 299, 299, 312, 312, 334, 334, 344, 344, 355, 355, 374, 374, 401, 401, 417, 417, 423, 423, 473, 473, 490, 490, 558, 558, 571, 571, 610, 610, 622, 622, 741, 741, 746, 746], "q = (1/2, 0, 0)": [115, 118, 123, 123, 124, 125, 138, 141, 156, 156, 159, 182, 193, 202, 202, 203, 217, 220, 224, 242, 243, 246, 262, 262, 274, 278, 299, 303, 319, 324, 331, 337, 341, 348, 356, 358, 383, 384, 384, 387, 393, 399, 417, 426, 491, 492, 492, 499, 541, 550, 551, 560, 609, 614, 618, 624, 744, 745, 750, 751], "q = (1/2, 1/2, 0)": [125, 125, 128, 128, 139, 139, 148, 148, 154, 154, 162, 162, 187, 187, 190, 190, 212, 212, 225, 225, 240, 240, 254, 254, 287, 287, 301, 301, 310, 310, 326, 326, 364, 364, 369, 369, 380, 380, 391, 391, 410, 410, 421, 421, 490, 490, 502, 502, 559, 559, 598, 598, 606, 606, 612, 612, 730, 730, 734, 734]}, "dispersion_cm-1": {"(ζ, 0, 0)": {"ζ = 0": [0, 0, 0, 115, 128, 154, 158, 168, 175, 176, 180, 182, 182, 187, 193, 213, 221, 222, 223, 242, 245, 249, 258, 270, 279, 282, 297, 303, 313, 314, 315, 318, 327, 338, 343, 364, 367, 381, 387, 389, 437, 437, 441, 443, 444, 469, 501, 512, 556, 559, 559, 600, 601, 611, 619, 622, 711, 735, 749, 750], "ζ = 1/4*": [79, 79, 120, 131, 132, 139, 140, 149, 152, 161, 178, 181, 188, 195, 198, 207, 211, 213, 228, 235, 239, 242, 258, 275, 285, 294, 296, 304, 316, 316, 325, 330, 336, 340, 351, 363, 367, 373, 387, 392, 416, 419, 426, 436, 461, 485, 503, 505, 550, 553, 559, 574, 606, 612, 619, 619, 734, 740, 745, 752], "ζ = 1/2": [115, 118, 123, 123, 124, 125, 138, 141, 156, 156, 159, 182, 193, 202, 202, 203, 217, 220, 224, 242, 243, 246, 262, 262, 274, 278, 299, 303, 319, 324, 331, 337, 341, 348, 356, 358, 383, 384, 384, 387, 393, 399, 417, 426, 491, 492, 492, 499, 541, 550, 551, 560, 609, 614, 618, 624, 744, 745, 750, 751]}, "(0, ζ, 0)": {"ζ = 0": [0, 0, 0, 116, 125, 154, 160, 165, 175, 176, 179, 180, 182, 184, 193, 205, 213, 223, 235, 242, 248, 249, 258, 270, 276, 282, 287, 300, 313, 314, 317, 318, 318, 339, 364, 366, 380, 382, 389, 392, 437, 437, 441, 442, 443, 469, 470, 516, 556, 559, 559, 601, 602, 617, 619, 627, 711, 735, 750, 752], "ζ = 1/4*": [65, 68, 109, 127, 141, 147, 150, 154, 160, 164, 169, 175, 178, 193, 194, 205, 209, 220, 229, 244, 245, 254, 258, 272, 274, 292, 300, 301, 308, 311, 327, 328, 331, 340, 362, 363, 366, 385, 390, 406, 415, 427, 433, 437, 451, 473, 482, 506, 558, 558, 562, 589, 604, 615, 619, 625, 724, 737, 747, 753], "ζ = 1/2": [114, 114, 121, 121, 140, 140, 143, 143, 167, 167, 169, 169, 179, 179, 202, 202, 215, 215, 235, 235, 260, 260, 263, 263, 284, 284, 299, 299, 312, 312, 334, 334, 344, 344, 355, 355, 374, 374, 401, 401, 417, 417, 423, 423, 473, 473, 490, 490, 558, 558, 571, 571, 610, 610, 622, 622, 741, 741, 746, 746]}, "(0, 0, ζ)": {"ζ = 0": [0, 0, 0, 115, 136, 154, 158, 166, 175, 176, 180, 182, 182, 193, 203, 211, 213, 222, 223, 242, 245, 249, 258, 270, 279, 280, 298, 308, 313, 314, 317, 318, 327, 338, 343, 364, 367, 382, 389, 391, 437, 437, 441, 443, 444, 469, 484, 512, 556, 559, 559, 600, 602, 611, 619, 627, 711, 735, 748, 750], "ζ = 1/4*": [45, 49, 82, 109, 124, 145, 146, 160, 169, 180, 182, 187, 189, 196, 204, 207, 218, 224, 225, 241, 247, 251, 261, 261, 276, 280, 293, 303, 307, 309, 323, 328, 331, 341, 345, 363, 369, 378, 387, 389, 435, 437, 442, 442, 445, 465, 486, 507, 558, 559, 561, 591, 603, 609, 619, 626, 719, 739, 744, 750], "ζ = 1/2": [84, 84, 92, 92, 136, 136, 151, 151, 162, 162, 187, 187, 190, 190, 204, 204, 228, 228, 237, 237, 248, 248, 263, 263, 280, 280, 286, 286, 306, 306, 327, 327, 341, 341, 356, 356, 374, 374, 386, 386, 434, 434, 442, 442, 456, 456, 494, 494, 558, 558, 573, 573, 606, 606, 622, 622, 733, 733, 746, 746]}}, "density_of_states": {"bin_width_cm-1": 40, "percent_of_modes": [0, 1, 4, 11, 9, 9, 8, 9, 8, 9, 7, 2, 5, 4, 3, 7, 0, 0, 7]}, "mean_frequency_cm-1": 351, "mean_frequency_by_element_cm-1": {"Ca": 211, "Sc": 296, "Sb": 249, "O": 424}, "debye_temperature_of_the_mean_frequency_K": 673, "widest_gap_cm-1": 84, "branch_groups": [{"branches": 48, "range_cm-1": [0, 516], "kinetic_energy_percent": {"O": 51, "Ca": 25, "Sc": 12, "Sb": 12}}, {"branches": 8, "range_cm-1": [541, 627], "kinetic_energy_percent": {"O": 96}}, {"branches": 4, "range_cm-1": [711, 753], "kinetic_energy_percent": {"O": 94}}], "zero_point_energy_meV_per_atom": 65.3, "vibrational_free_energy_meV_per_atom": {"50 K": 65, "100 K": 64, "200 K": 56, "298 K": 41, "600 K": -43, "1000 K": -210}, "vibrational_entropy_J_per_K_mol_atoms": {"50 K": 0.7, "100 K": 3.7, "200 K": 11.6, "298 K": 18.6, "600 K": 33.7, "1000 K": 45.8}, "isochoric_heat_capacity_J_per_K_mol_atoms": {"50 K": 2.0, "100 K": 7.4, "200 K": 15.4, "298 K": 19.3, "600 K": 23.2, "1000 K": 24.3}, "isochoric_specific_heat_at_298_K_J_per_g_K": 0.564, "mean_on_site_force_constant_N_per_m": {"Ca": 123, "Sc": 265, "Sb": 607, "O": 199}, "rms_displacement_along_one_axis_at_298_K_Å": {"Ca": 0.081, "Sc": 0.06, "Sb": 0.05, "O": 0.079}, "rms_displacement_along_one_axis_at_0_K_Å": {"Ca": 0.048, "Sc": 0.039, "Sb": 0.028, "O": 0.056}, "rms_displacement_by_axis_at_298_K_Å": {"Ca": {"a": 0.08, "b": 0.078, "c": 0.083}, "Sc": {"a": 0.061, "b": 0.06, "c": 0.061}, "Sb": {"a": 0.051, "b": 0.05, "c": 0.05}, "O": {"a": 0.078, "b": 0.079, "c": 0.08}}}, "ground_state": {"method": "r²SCAN", "program": "dft", "energy_above_hull_meV_per_atom": 0, "magnetic_order": "none"}, "notes_on_the_results": {"notes": ["The zone's boundary is listed only where a wave doubles the cell. The softest mode there has 38% of its kinetic energy on Sb, 28% on O, 22% on Ca and 12% on Sc, and moves the atoms mostly along a."]}, "run_times": {"this_property": ["r²SCAN single point, 37 runs (20 atoms, 48 k-points): 17 to 27 s each on 4 vCPUs (AMD EPYC), summing to 14 min.", "r²SCAN single point, 108 runs (40 atoms, 24 k-points): 15 to 29 s each on 16 vCPUs (AMD EPYC), summing to 34 min.", "r²SCAN DFPT permittivity and Born charges with their ground state (20 atoms, 36 k-points, further k-points of its own for the field's response): 17 s on 16 vCPUs (AMD EPYC).", "phonopy, phonon spectrum and thermal properties from given force constants (20 atoms): 14 s on 4 vCPUs (Intel Xeon).", "phonopy, phonon density of states from given force constants (20 atoms): 5 s on 4 vCPUs (Intel Xeon).", "phonopy, phonon dispersion from given force constants (20 atoms): 2 s on 4 vCPUs (Intel Xeon).", "Together these used 10 vCPU-hours."]}}